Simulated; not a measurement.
{"series": "Core levels after a step on bare W(110): HfL₄ dissociates at its bond to L", "what_changes": "the ligand L", "about": "These values are gathered from the members' own records, and the series may have further members that aren't given here. A pair of members is compared in the methods that have both. The methods disagree on it if two put it in opposite orders, each by more than any stated margin, and it's otherwise too close to tell if one is within that margin. Signs are counted likewise. A percentage is null where the mean size is within the margin. Agreement between methods doesn't show that they're right.", "quantities": [{"quantity": "Hf 4f7/2 binding energy from the Fermi level, in eV", "methods_and_checks": ["Plane-wave PAW DFT in VASP 6.6.1, as the difference of total energies with and without a core hole, corrected on a surface for the hole's periodic images. Each functional takes the same structure, which r²SCAN+rVV10 in our DFT code relaxed, mostly from a learned potential's proposal. Each element's binding energies are tied to one measured line, so the functionals' agreement on their size shows little, and it's their changes between members that test them. The runs have a frozen core, and on our test molecules r²SCAN's 2p shifts of Al, Si, P and S were on average 6 to 7% larger than all-electron PySCF's, by up to 0.6 eV, and some metals' were off by as large a share or more. A small shift whose initial- and final-state parts nearly cancel can be off by a larger one. A member with unlike atoms of an element gives the sort that its note names. Unless the quantity names an element, that atom can be of another element from one member to the next, as the one that binds comes first. Outside metals each face has its own zero, its vacuum level, so a change of binding energy between faces includes that of their potentials, and spectra wouldn't show it as it stands. Members can differ in their site and coverage, and their own records have the known errors."], "members": [{"member": "Cl", "note": "4f7/2 of Hf in Cl3Hf, bonded to 3 Cl, and to 4 W of the surface; its sort is unchecked against measurements", "r²SCAN": 15.38, "RPBE": 15.31, "PBEsol": 15.25}, {"member": "NMe₂", "note": "4f7/2 of Hf in C6H18HfN3, bonded to 3 N, and to 2 W of the surface; its sort is unchecked against measurements", "r²SCAN": 14.84, "RPBE": 14.79, "PBEsol": 14.71}], "agreement": {"margin": 0.1, "all methods": {"on_each_member's_sign": {"agree": 2, "disagree": 0}, "on_each_pair's_order": {"agree": 1, "disagree": 0}}, "RPBE against r²SCAN": {"on_each_member's_sign": {"agree": 2, "disagree": 0}, "on_each_pair's_order": {"agree": 1, "disagree": 0}, "mean_difference": -0.06, "mean_absolute_difference_as_percent_of_the_mean_size": 0.4, "mean_absolute_difference_in_changes_between_members_as_percent_of_their_mean_size": 3.7}, "PBEsol against r²SCAN": {"on_each_member's_sign": {"agree": 2, "disagree": 0}, "on_each_pair's_order": {"agree": 1, "disagree": 0}, "mean_difference": -0.13, "mean_absolute_difference_as_percent_of_the_mean_size": 0.9, "mean_absolute_difference_in_changes_between_members_as_percent_of_their_mean_size": 0.0}}}, {"quantity": "shift from the substrate's own line, of a surface atom that the species has changed, in eV", "methods_and_checks": ["Plane-wave PAW DFT in VASP 6.6.1, as the difference of total energies with and without a core hole, corrected on a surface for the hole's periodic images. Each functional takes the same structure, which r²SCAN+rVV10 in our DFT code relaxed, mostly from a learned potential's proposal. Each element's binding energies are tied to one measured line, so the functionals' agreement on their size shows little, and it's their changes between members that test them. The runs have a frozen core, and on our test molecules r²SCAN's 2p shifts of Al, Si, P and S were on average 6 to 7% larger than all-electron PySCF's, by up to 0.6 eV, and some metals' were off by as large a share or more. A small shift whose initial- and final-state parts nearly cancel can be off by a larger one. A member with unlike atoms of an element gives the sort that its note names. Unless the quantity names an element, that atom can be of another element from one member to the next, as the one that binds comes first. Outside metals each face has its own zero, its vacuum level, so a change of binding energy between faces includes that of their potentials, and spectra wouldn't show it as it stands. Members can differ in their site and coverage, and their own records have the known errors."], "members": [{"member": "Cl", "note": "4f7/2 of surface W bonded to 10 W, and to Cl and Hf of the species; its sort is unchecked against measurements", "r²SCAN": -0.14, "RPBE": -0.13, "PBEsol": -0.12}, {"member": "NMe₂", "note": "4f7/2 of surface W bonded to 10 W, and to N of the species; its sort is unchecked against measurements", "r²SCAN": -0.19, "RPBE": -0.18, "PBEsol": -0.17}], "agreement": {"margin": 0.1, "all methods": {"on_each_member's_sign": {"agree": 2, "disagree": 0}, "on_each_pair's_order": {"agree": 0, "disagree": 0, "too_close_to_tell": 1}}, "RPBE against r²SCAN": {"on_each_member's_sign": {"agree": 2, "disagree": 0}, "on_each_pair's_order": {"agree": 0, "disagree": 0, "too_close_to_tell": 1}, "mean_difference": 0.01, "mean_absolute_difference_as_percent_of_the_mean_size": 6.1, "mean_absolute_difference_in_changes_between_members_as_percent_of_their_mean_size": null}, "PBEsol against r²SCAN": {"on_each_member's_sign": {"agree": 2, "disagree": 0}, "on_each_pair's_order": {"agree": 0, "disagree": 0, "too_close_to_tell": 1}, "mean_difference": 0.02, "mean_absolute_difference_as_percent_of_the_mean_size": 12.1, "mean_absolute_difference_in_changes_between_members_as_percent_of_their_mean_size": null}}}]}